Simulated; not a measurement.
{"title": "H₂O breaking the Si–O back bond of (*O)₃SiF, on amorphous SiO₂ with 1.4 free OH per nm², at site 1", "sort": "cleavage of a back bond", "process": "chemical etching, by neutral molecules or atoms in a vacuum, with no ions, light or solvent", "equation": "(*O)₃SiF + H₂O(g) → (*O)₂SiF(OH) + *OH", "notation": "A star marks an atom that is bound to the rest of the solid, a dot a dangling bond, and (g) one molecule or atom in the gas.", "surface": "amorphous SiO₂ with 1.4 free OH per nm². On the reacting Si atom, F took the place of OH. The values are those of this slab's site 1 alone, and a glass's other sites can differ widely, even with the same formula.", "molecules": ["H₂O, water"], "series": [{"series": "A molecule breaks one of a surface atom's bonds (the proton's relay: none; the surface: amorphous SiO₂ with 1.4 free OH per nm²; the site: 1; the bond: to *O (a back bond); the atom's end groups: F; the atom's bonds to the solid: 3)", "what_changes": "the etchant", "here": "H₂O"}, {"series": "A molecule breaks one of a surface atom's bonds (the etchant: H₂O; the proton's relay: none; the surface: amorphous SiO₂ with 1.4 free OH per nm²; the site: 1; the bond: to *O (a back bond); the atom's bonds to the solid: 3)", "what_changes": "the atom's end groups", "here": "F"}, {"series": "A molecule breaks one of a surface atom's bonds (the etchant: H₂O; the proton's relay: none; the atom's end groups: F; the atom's bonds to the solid: 3; the kind of bond: one to the solid)", "what_changes": "the surface and its site, and where an atom has unlike bonds the one that breaks", "here": "amorphous SiO₂ with 1.4 free OH per nm²; site 1; (*O)₃SiF; bond to *O (a back bond)"}, {"series": "A molecule breaks one of a surface atom's bonds (the etchant: H₂O; the proton's relay: none; the surface: amorphous SiO₂ with 1.4 free OH per nm²; the site: 1; the atom's end groups at first: F; the kind of bond: one to the solid; the earlier steps' gas: HF)", "what_changes": "the number of earlier steps on that atom", "here": "0, (*O)₃SiF, bond to *O (a back bond)"}], "method": {"slab": "The slab was cut from a glass that the learned potential PET-MAD-S 1.6 quenched from the melt, and that r²SCAN+rVV10 relaxed to zero stress. Its lower part is held, and the cut bonds there are capped with H or OH. That potential chose which silanols to condense, and annealed the top, and r²SCAN+rVV10 then chose among several forms. For this record DFT relaxed all but the 34 held atoms of the slab's 94 (Si₂₉H₇O₅₇F), in a periodic cell of 12.05 by 12.04 Å at 91° (1.45 nm²) that is 25 Å high. The cell's sides and the held atoms' places were set beforehand, with our DFT code, another plane-wave PAW code.", "dft": "Plane-wave PAW DFT in VASP 6.6.1, with a cutoff of 500 eV, the Γ point alone, Gaussian smearing of 0.01 eV and a dipole correction. Each gas is one molecule in a box, at the same cutoff. The PAW datasets are VASP's F_GW_new, H_GW, O_GW_new and Si, whose projectors are applied in real space on slabs. Structures were converged on r²SCAN+rVV10's own forces, to 0.03 eV/Å unless a doubt says otherwise, by our optimiser, in which a learned potential only chooses the next point. Each energy is then a single point from a fresh start, with its total moment held at a whole number. Where a closed shell on a slab had orbitals that polarise easily, or a narrow gap, a start with opposed moments was tried too, and a triplet if that won, if the gap was narrow or, in r²SCAN+rVV10, if one atom had filled and empty levels close together. A molecule with a small gap was tried at other total moments. Other methods began from r²SCAN+rVV10's moments, and on a slab kept an open shell's total. The lowest state is given, and that search can miss a lower one. The values in HSE06-D3(BJ), rev-vdW-DF2 and RPBE are such single points on r²SCAN+rVV10's structures, and not those methods' own minima or saddles. RPBE has no dispersion term, so can put a state that dispersion binds, as it does a large adsorbed molecule, far too high. Short launches in RPBE start each run, seed its spins, and print the charges of r²SCAN+rVV10's orbitals, which they then hold still. Their energies and forces, of which VASP can warn, aren't used. HSE06's exact exchange is on VASP's coarser grid (PRECFOCK = Fast), which by an estimate puts about 1% of such cases off by 0.02 to 0.05 eV, or over 10% of a small value.", "search": "Paths were searched with the potential PET-MAD (PET-MAD-S 1.6, learned from r²SCAN without spin), with D3(BJ) added. From 3 choices of reacting atoms it relaxed 179 poses with the bonds half made, tried to climb from 26 of them to saddles, and drove the bonds from 16 other starts, and found 38 paths, repeats included. 5 of the lowest paths were then tried in DFT. The record gives one that runs downhill from the gas if there is one, and otherwise the lowest, preferring those without side reactions. Each saddle has a negative curvature in DFT, and was followed down on both sides. A lower path, or another reaction altogether, may exist. Any barrier between the gas and the path's start wasn't searched for in DFT. Beside those counts, a second search from 40 new starts, with another learned potential, offered DFT two further paths. The lowest product was also sought by a second search, from new starts.", "clusters": "A value “on a cluster” is the slab's in HSE06-D3(BJ), plus the named method's less HSE06-D3(BJ)'s on H17FO9Si5, which is cut from each structure around the reacting atoms, with H on its 15 cut bonds. A gas is its own cluster. Those runs are PySCF's, all-electron and scalar-relativistic (X2C), with density fitting and no counterpoise correction. The functionals are in x2c-TZVPPall with added diffuse functions, and the VV10 and rVV10 terms are evaluated on densities that were converged without them. Whatever the cluster leaves out, such as most of a molecule's binding by dispersion, stays the hybrid's. As a test of the cut, the change from r²SCAN+rVV10 to HSE06-D3(BJ) in the barrier differs by 0.03 eV between cluster and slab, or 4% of that value. In six steps of deposition, ωB97M-V's values on a cluster lay a mean 0.07 eV (6%) from its values on the whole slab in our DFT code, mostly binding more, and 0.19 eV (25%) for one adsorption.", "zero_point_terms": "They are harmonic, from the vibrations of 9 atoms at and around the reacting bonds, with all the others held. DFT's are from central differences of 0.03 Å, which soften the turning of an X–H, so that a free H₂'s or HF's reads up to about 200i cm⁻¹. "}, "known_errors": ["Where 17 saddles from the same search were set against experiments, mostly for small molecules on silicon and metals, r²SCAN+rVV10's energy from the gas was off by 0.38 eV on average (70% of their mean size), and too low in 16. Against seven measured activation energies of eliminations from silanes, halodisilanes and germanes in the gas, r²SCAN+rVV10 with zero-point terms was off by 0.18 eV on average (8%), and missed our mark on the changes between like reactions (0.28 eV off, or about 100% of their mean size). On those molecules ωB97M-V (7%) and CCSD(T) (5%) met our marks. The highest step of one atom's removal didn't predict the measured activation energies of eight whole etches of Si and SiO₂, and missed our mark. Three of those, all by halogens or their atoms, had a stage for which no path to a stable product was found, and the other five were off by 0.8 eV on average (about 80%). These checks, and any counts of repeated searches, are from calculations in our DFT code, another code. The quickest 26 of 28 steps that were searched afresh in both codes had the same sort of outcome, though in one a search found only a part of the path. Their r²SCAN+rVV10 barriers and other energies differed by a mean 0.018 eV (under 2%), and by at most 0.05 eV but for two reaction energies (0.13 and 0.28 eV), whose searches probably found different products. The other 2 weren't compared.", "In a random 44 steps with a whole barrier, a harder search from another seed moved that by a mean 0.04 eV (3%), and lowered no highest saddle by over 0.05 eV, but in two it found only a barrier 0.3 or 0.5 eV (5 or 48%) higher. Of eight with a partial or stray path, it lowered one by 1.05 eV (75% of those barriers' mean). Of 11 with no barrier, it gave a saddle in one. ", "Energies are electronic ones, extrapolated to no smearing, with no zero-point, thermal or entropy terms and no spin–orbit coupling. They hold for this slab and coverage, and the slab's size wasn't varied for this case."], "doubts": ["This is one patch of 1.5 nm² of one glass, whose sites differ from each other and from other patches'. It has strained small rings, and hollows about 5 Å deep. Its two silanols are a vicinal pair, with no hydrogen bond. One top Si is strongly flattened, and may be unusually reactive.", "Some of these results are doubtful; see the notes after them."], "reacting_bonds": {"mechanism_searched": "The reacting Si atom gains OH, and the O atom from which it parts gains H.", "site_and_mechanism": "directly", "bonds_to_form": ["Si79–O95", "O80–H96"], "bonds_to_break": ["O95–H96", "Si79–O80"]}, "outcome": "One saddle was found on the path.", "values": [{"quantity": "barrier", "definition": "The energy of the saddle less that of the adsorbed complex. The path itself starts 0.47 eV above the latter, and no barrier between those two was calculated.", "eV": {"r²SCAN+rVV10": 0.69, "HSE06-D3(BJ)": 0.72, "rev-vdW-DF2": 0.72, "RPBE": 0.7, "ωB97M-V on a cluster": 0.77}, "agreement": "The slab's 3 methods with dispersion span 0.03 eV, or 4% of r²SCAN+rVV10's value.", "zero_point_term_to_add_eV": {"r²SCAN+rVV10": -0.05}}, {"quantity": "saddle's energy from the gas", "definition": "The energy of the saddle less that of the reactants apart. It's negative where the saddle lies below the gas's level.", "eV": {"r²SCAN+rVV10": -0.07, "HSE06-D3(BJ)": 0.04, "rev-vdW-DF2": 0.03, "RPBE": 0.63, "ωB97M-V on a cluster": 0.08}, "agreement": "The slab's 3 methods with dispersion disagree on the sign, and span 0.11 eV. RPBE, without dispersion, has the opposite sign to r²SCAN+rVV10. ωB97M-V on a cluster has the opposite sign to r²SCAN+rVV10.", "zero_point_term_to_add_eV": {"r²SCAN+rVV10": 0.04}}, {"quantity": "reverse barrier", "definition": "The energy of the saddle less that of the path's end.", "eV": {"r²SCAN+rVV10": 1.68, "HSE06-D3(BJ)": 1.77, "rev-vdW-DF2": 1.49, "RPBE": 1.65, "ωB97M-V on a cluster": 1.75}, "agreement": "The slab's 3 methods with dispersion span 0.28 eV, or 17% of r²SCAN+rVV10's value.", "zero_point_term_to_add_eV": {"r²SCAN+rVV10": -0.09}}, {"quantity": "adsorption energy", "definition": "The energy of the adsorbed complex less that of the reactants apart. It's negative where the gas binds, before it reacts. Only places near the reacting sites were searched.", "eV": {"r²SCAN+rVV10": -0.77, "HSE06-D3(BJ)": -0.68, "rev-vdW-DF2": -0.69, "RPBE": -0.06, "ωB97M-V on a cluster": -0.69}, "agreement": "The slab's 3 methods with dispersion agree on the sign, and span 0.09 eV, or 12% of r²SCAN+rVV10's value. RPBE, without dispersion, has the same sign as r²SCAN+rVV10.", "zero_point_term_to_add_eV": {"r²SCAN+rVV10": 0.09}}, {"quantity": "reaction energy", "definition": "The energy of the path's end less that of the reactants apart. It's negative where the step releases energy. The product is the minimum in which this path ends, and may not be the lowest.", "eV": {"r²SCAN+rVV10": -1.76, "HSE06-D3(BJ)": -1.73, "rev-vdW-DF2": -1.46, "RPBE": -1.02, "ωB97M-V on a cluster": -1.67}, "agreement": "The slab's 3 methods with dispersion agree on the sign, and span 0.30 eV, or 17% of r²SCAN+rVV10's value. RPBE, without dispersion, has the same sign as r²SCAN+rVV10.", "zero_point_term_to_add_eV": {"r²SCAN+rVV10": 0.13}}, {"quantity": "reaction energy to the lowest product found", "definition": "The same equation's energy, to the lowest product of a separate search over sites and conformers, which a learned potential proposed and DFT relaxed. No path to that product was calculated. This case's series take this value. Its route or site: directly. In it Si79 is bonded to F94, O70, O95 and O68; O80 is bonded to H96 and Si75; O95 is bonded to H97 and Si79; H96 is bonded to O80.", "eV": {"r²SCAN+rVV10": -1.81, "HSE06-D3(BJ)": -1.76, "rev-vdW-DF2": -1.49, "RPBE": -1.02}, "agreement": "The slab's 3 methods with dispersion agree on the sign, and span 0.32 eV, or 18% of r²SCAN+rVV10's value. RPBE, without dispersion, has the same sign as r²SCAN+rVV10."}], "rate_constants": {"about": "log₁₀ of rates in s⁻¹ over one saddle at one site, by harmonic transition-state theory. Each takes its method's energies, and r²SCAN+rVV10's quantum vibrations of the atoms that the zero-point terms cover, with those under 50 cm⁻¹ raised to that. The spread is that of the methods with dispersion. It isn't the whole error, since tunnelling, other paths, anharmonic motion and the other atoms' entropy are left out. None is given where a barrier is too low for the theory, or from a molecule that the method binds by under 3kT. They haven't been checked against measurements, and aren't rates of growth or etching.", "tables": [{"of": "From the gas over the saddle. It's for a free site and an ideal gas at 1 Torr, and holds while adsorbed molecules mostly desorb again. None is given where they would mostly fill the site.", "rates": [{"celsius": 250, "log10_per_second": {"r²SCAN+rVV10": 2.3, "HSE06-D3(BJ)": 1.2, "rev-vdW-DF2": 1.3, "RPBE": -4.5, "ωB97M-V on a cluster": 0.9}, "spread_in_decades": 1.4}, {"celsius": 600, "log10_per_second": {"r²SCAN+rVV10": 2.2, "HSE06-D3(BJ)": 1.5, "rev-vdW-DF2": 1.6, "RPBE": -1.9, "ωB97M-V on a cluster": 1.3}, "spread_in_decades": 0.9}]}, {"of": "From the adsorbed complex over the saddle. The molecule can desorb instead, so this doesn't rank gases by how readily they react. ", "rates": [{"celsius": 25, "log10_per_second": {"r²SCAN+rVV10": 1.2, "HSE06-D3(BJ)": 0.7, "rev-vdW-DF2": 0.7, "RPBE": null, "ωB97M-V on a cluster": -0.1}, "spread_in_decades": 1.3}, {"celsius": 250, "log10_per_second": {"r²SCAN+rVV10": 5.7, "HSE06-D3(BJ)": 5.4, "rev-vdW-DF2": 5.5, "RPBE": null, "ωB97M-V on a cluster": 5.0}, "spread_in_decades": 0.7}, {"celsius": 600, "log10_per_second": {"r²SCAN+rVV10": 8.1, "HSE06-D3(BJ)": 7.9, "rev-vdW-DF2": 7.9, "RPBE": null, "ωB97M-V on a cluster": 7.6}, "spread_in_decades": 0.5}]}, {"of": "Backwards from the path's end over the saddle.", "rates": [{"celsius": 25, "log10_per_second": {"r²SCAN+rVV10": -14.7, "HSE06-D3(BJ)": -16.1, "rev-vdW-DF2": -11.4, "RPBE": -14.2, "ωB97M-V on a cluster": -15.8}, "spread_in_decades": 4.7}, {"celsius": 250, "log10_per_second": {"r²SCAN+rVV10": -3.0, "HSE06-D3(BJ)": -3.8, "rev-vdW-DF2": -1.2, "RPBE": -2.7, "ωB97M-V on a cluster": -3.7}, "spread_in_decades": 2.6}, {"celsius": 600, "log10_per_second": {"r²SCAN+rVV10": 3.2, "HSE06-D3(BJ)": 2.7, "rev-vdW-DF2": 4.3, "RPBE": 3.3, "ωB97M-V on a cluster": 2.8}, "spread_in_decades": 1.6}]}]}, "states": {"about": "All of these are r²SCAN+rVV10's, unless a key names another method. An atom's number is its place in the cell, and a bonded neighbour is any atom within about 1.3 times the sum of the covalent radii, which at a saddle can be a mere contact. Energies count from the surface before the step, with any arriving gas far away. An imaginary wavenumber is from DFT's curvature along a direction that the optimiser's model gave, so its size is roughly a lower limit. Stiff vibrations are the harmonic ones above 1300 cm⁻¹, of the atoms around the reacting bonds alone. A slab's gap and edges are those of the whole thin slab at its k-points, surface states and underside included, so they aren't the material's own. Where a molecule has no bound empty level, its LUMO is a state of its box. The dipole is the whole cell's, and is positive where its positive end is on top. Bader's charges are from VASP's smooth valence density, in basins that critic2 found, and in tests lay up to 0.23 e from those of our DFT code (about 6% of Si's, and 10% of H's). ", "in_order": [{"state": "the surface before the step", "is": "a minimum", "lengths_Å": {"Si79–O80": 1.66}, "bonded_neighbours_Å": {"Si79": "F94 1.58, O70 1.62, O68 1.64, O80 1.66", "O80": "Si79 1.66, Si75 1.67"}, "bader_charges_e": {"Si79": 3.25, "O80": -1.61}, "gap_eV": {"r²SCAN+rVV10": 5.76, "HSE06-D3(BJ)": 6.88}, "band_edges_from_the_vacuum_eV": {"r²SCAN+rVV10": {"highest_filled": -8.06, "lowest_empty": -2.29}, "HSE06-D3(BJ)": {"highest_filled": -8.99, "lowest_empty": -2.11}}, "dipole_e_Å": -0.5, "angles_deg": {"Si79–O80–Si75": 124}}, {"state": "the arriving gas", "is": "a molecule of H₂O", "lengths_Å": {"O95–H96": 0.96}, "stiff_vibrations_per_cm": [1629, 3778, 3882], "bonded_neighbours_Å": {"O95": "H96 0.96, H97 0.96", "H96": "O95 0.96"}, "bader_charges_e": {"O95": -1.25, "H96": 0.62}, "homo_lumo_gap_eV": {"r²SCAN+rVV10": 7.19, "HSE06-D3(BJ)": 7.95}}, {"state": "the adsorbed complex", "is": "a minimum off the path, the lowest that was found with the gas whole, which may lie at another site", "energy_eV": -0.77, "lengths_Å": {"O95–H96": 0.96, "O95–H92": 1.76, "H97–O90": 1.91}, "stiff_vibrations_per_cm": [1651, 3576, 3809], "bonded_neighbours_Å": {"O90": "Si69 1.66, Si71 1.78", "H92": "O91 0.98", "O95": "H96 0.96, H97 0.97", "H96": "O95 0.96", "H97": "O95 0.97"}, "bader_charges_e": {"O90": -1.6, "H92": 0.7, "O95": -1.32, "H96": 0.65, "H97": 0.68, "sum over the atoms from the gas": 0.01}, "gap_eV": {"r²SCAN+rVV10": 5.57, "HSE06-D3(BJ)": 6.71}, "dipole_e_Å": -0.66, "other_bonds_since_the_reactants": "O50–Si71 formed"}, {"state": "the path's start", "is": "a minimum", "energy_eV": -0.3, "lengths_Å": {"Si79–O95": 1.85, "O80–H96": 2.18, "O95–H96": 0.97, "Si79–O80": 1.77}}, {"state": "the saddle", "is": "a saddle", "energy_eV": -0.07, "lengths_Å": {"Si79–O95": 1.76, "O80–H96": 1.45, "O95–H96": 1.06, "Si79–O80": 2.04}, "angles_deg": {"H96–O95–Si79": 93, "O80–Si79–O95": 71, "O95–H96–O80": 123, "Si79–O80–H96": 72}, "imaginary_wavenumber_per_cm": 594, "stiff_vibrations_per_cm": [2480, 3296], "bonded_neighbours_Å": {"Si79": "F94 1.58, O68 1.64, O70 1.67, O95 1.76, O80 2.04", "O80": "Si75 1.61, Si79 2.04", "O95": "H97 0.99, H96 1.06, Si79 1.76", "H96": "O95 1.06"}, "bader_charges_e": {"Si79": 3.25, "O80": -1.54, "O95": -1.45, "H96": 0.69, "sum over the atoms from the gas": -0.05}, "gap_eV": {"r²SCAN+rVV10": 5.79, "HSE06-D3(BJ)": 6.85}, "dipole_e_Å": -0.35}, {"state": "the path's end", "is": "a minimum", "energy_eV": -1.76, "lengths_Å": {"Si79–O95": 1.63, "O80–H96": 0.97, "O95–H96": 1.78, "Si79–O80": 3.84}, "stiff_vibrations_per_cm": [3582, 3637], "bonded_neighbours_Å": {"Si79": "F94 1.58, O70 1.60, O68 1.62, O95 1.63", "O80": "H96 0.97, Si75 1.60", "O95": "H97 0.97, Si79 1.63", "H96": "O80 0.97"}, "bader_charges_e": {"Si79": 3.25, "O80": -1.49, "O95": -1.49, "H96": 0.69, "sum over the atoms from the gas": -0.11}, "gap_eV": {"r²SCAN+rVV10": 5.92, "HSE06-D3(BJ)": 7.04}, "dipole_e_Å": -0.43}]}, "structures": {"about": "Positions in Å of the reacting groups and the atoms that hold them, with the vacuum along +z. The minima and saddles are r²SCAN+rVV10's. The slab is periodic in its plane, so two bonded atoms may be printed a cell apart.", "the path's start": "O68 11.80 6.27 13.50; O70 9.87 5.58 14.93; Si75 13.36 8.62 14.45; Si79 11.28 6.56 15.06; O80 12.38 7.87 15.49; F94 11.92 5.61 16.17; O95 10.05 7.92 15.30; H96 10.40 8.76 15.63; H97 9.09 7.73 15.48", "the saddle": "O68 11.78 6.25 13.46; O70 9.85 5.40 14.87; Si75 13.35 8.63 14.48; Si79 11.19 6.38 14.98; O80 12.40 7.92 15.56; F94 11.96 5.53 16.07; O95 10.20 7.79 15.32; H96 11.03 8.35 15.69; H97 9.28 7.71 15.65", "the path's end": "O68 11.64 6.00 13.25; O70 9.66 4.73 14.48; Si75 13.34 8.72 14.68; Si79 11.09 5.43 14.67; O80 12.87 8.47 16.20; F94 12.13 4.37 15.18; O95 10.96 6.59 15.80; H96 12.18 7.79 16.29; H97 10.05 6.85 16.01"}, "notes_on_the_results": {"doubts": ["The path's start lies 0.47 eV above the adsorbed complex. No path up to it was converged, so a higher saddle may lie there."]}, "run_times": ["search for the lowest product with the learned potential PET-MAD and D3(BJ) (97 atoms): 473 s on 16 vCPUs (Intel Xeon).", "search for the step's paths with the learned potential PET-MAD and D3(BJ) (97 atoms): 3,419 s on 16 vCPUs (AMD EPYC).", "starts for a second search with the learned potential PET-MAD and D3(BJ) (97 atoms): 392 s on 8 vCPUs (AMD EPYC).", "searches for saddles and their ends with a learned potential, and not DFT (97 atoms): 198 s on one shared H100.", "single points on a second search's paths with the learned potential PET-MAD and D3(BJ) (97 atoms): 181 s on 4 vCPUs (AMD EPYC).", "first guesses at the step's saddles with the learned potential PET-MAD and D3(BJ) (97 atoms): 348 s on 16 vCPUs (AMD EPYC).", "relaxations with a learned potential, and not DFT (97 atoms): 59 s on one shared H100.", "checks of the proposed structures with the learned potential PET-MAD and D3(BJ) (97 atoms): 24 s on 8 vCPUs (Intel Xeon).", "single points of a molecule or a capped cluster in HSE06-D3(BJ), ωB97M-V, r²SCAN+rVV10, in a triple-zeta basis, in PySCF, 4 runs (29 to 32 atoms): 303 to 388 s each on 16 vCPUs (AMD EPYC, Intel Xeon).", "single points of a molecule or a capped cluster in HSE06-D3(BJ), ωB97M-V, r²SCAN+rVV10, in a triple-zeta basis, in PySCF (3 atoms): 12 s on 8 vCPUs (AMD EPYC)."]}